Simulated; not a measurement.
{"formula": "ScRhO3", "space_group": "Pnma", "property": "spin–orbit splittings at the band edges", "method": {"name": "r²SCAN with spin–orbit coupling", "program": "dft", "known_error": "In our tests on 11 semiconductors with no atom heavier than tellurium, r²SCAN's split-off energies were typically 5% under the measured ones (in Carrier and Wei, arXiv:cond-mat/0403409), while its gaps are usually too narrow, and its spin splittings have had only one test against measurement (Sakano et al., arXiv:1205.3005)."}, "notes": ["The bands, and so the gap, were made self-consistent with spin–orbit coupling, with no atom moved.", "The crystal has an inversion, which with time reversal keeps every level twofold, so no band's spins are split.", "Coordinates of k are in the reciprocal axes of the conventional cell.", "The remaining notes are on the crystal's structure and ground state.", "In our tests on compounds of Rh, Ir, Pd, Pt or Au with oxygen or a halogen, the gap in r²SCAN was typically 30 to 50% narrower than HSE06's, which may itself be too wide."], "caution": "The crystal's structure or ground state is in some doubt; see the notes after the results.", "values": {"r²SCAN_gap_without_the_coupling_eV": 1.43, "r²SCAN_gap_with_the_coupling_eV": 1.42, "valence_top_at": "Γ", "conduction_bottom_at": "near k = (0.25, 0, 0.42)", "valence_spin_splitting_meV": 0, "valence_spin_splitting_coefficient_α_eV_Å": 0, "conduction_spin_splitting_meV": 0, "conduction_spin_splitting_coefficient_α_eV_Å": 0}, "structure": {"cell": {"a": 5.48, "b": 7.48, "c": 5.061}, "sites": [["Sc", "4c", 0.082, 0.25, 0.4653], ["Rh", "4a", 0, 0, 0], ["O", "4c", 0.4304, 0.25, 0.6536], ["O", "8d", 0.1857, 0.5768, 0.6751]], "relaxed_in": "r²SCAN", "starting_structure": "a calculated one from the Materials Project"}, "ground_state": {"method": "r²SCAN", "program": "dft", "energy_above_hull_meV_per_atom": 22, "magnetic_order": "none"}, "notes_on_the_results": {"notes": ["Without the coupling, neither edge is a threefold level that lies clear of the other bands, so no split-off energy is given.", "The remaining notes are on the crystal's structure and ground state.", "Another structure of this formula, one from the Materials Project in space group P2_1/c, lies 20 meV per atom below the crystal."]}, "run_times": {"this_property": ["r²SCAN+SOC single point with band energies (20 atoms, 54 k-points, with a search for the band edges over many further k-points): 18 s on 16 vCPUs (AMD EPYC)."]}}